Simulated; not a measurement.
{"formula": "La3Ni", "space_group": "Pnma", "property": "Bader charges", "method": {"name": "r²SCAN, with Bader's analysis of the density", "program": "our DFT code", "known_error": "In our tests on over 100 crystals, our DFT code's and VASP's mean charges of an element differed by 0.01 e in the median, and by about 0.3 e at most, in perchlorates, where our DFT code's match a calculation with all the electrons."}, "notes": ["Sites are numbered by element in the order of the structure's list, and are given only where an element's atoms differ by 0.05 e or more.", "A Bader charge is not an oxidation state: in a salt it's usually smaller, and in an alloy it also counts how the atoms share the space.", "Our own script averages the atoms' charges, and gives any maximum of the density on a bond between two like atoms of a non-metal or metalloid to those atoms.", "Electrons between the atoms, as in an electride, count as an atom's unless the density has a maximum there."], "caution": "The crystal's structure or ground state is in some doubt; see the notes after the results.", "structure": {"cell": {"a": 7.104, "b": 10.273, "c": 6.686}, "sites": [["La", "4c", 0.0429, 0.25, 0.1433], ["La", "8d", 0.1615, 0.0695, 0.6754], ["Ni", "4c", 0.379, 0.25, 0.9331]], "relaxed_in": "r²SCAN", "starting_structure": "a calculated one from the Materials Project"}, "values": {"mean_charges_e": {"La": 0.56, "Ni": -1.67}, "charges_of_unlike_sites_e": {"La1": 0.63, "La2": 0.52}, "mean_basin_volumes_Å3": {"La": 31.9, "Ni": 26.3}}, "ground_state": {"method": "r²SCAN", "program": "our DFT code", "energy_above_hull_meV_per_atom": 0, "magnetic_order": "ferromagnetic", "kind_of_order_is_decided_in_this_method": false}, "notes_on_the_results": {"notes": ["The remaining notes are on the crystal's structure and ground state.", "The magnetic order is undecided, since the lowest states are too close to rank with confidence. DFT often gives a metal weak moments that the real one lacks, so this one's may not be real."]}, "run_times": {"this_property": ["Our DFT code, r²SCAN single point with Bader charges (16 atoms, 200 k-points, spin-polarised): 2.0 min on 16 vCPUs (AMD EPYC)."]}}